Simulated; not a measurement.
{"formula": "K4MgF5", "space_group": "I4/m", "property": "orbital make-up of the electronic states", "method": {"name": "r²SCAN, with Löwdin's projections of the states", "program": "our DFT code", "known_error": "In our tests on 61 crystals, our DFT code and VASP agreed within 0.05 eV on a centre and 1 point on a share nine times in ten, but another choice of orbitals often changes a share by 10 to 60% of itself, and typically moves a centre by 0.1 eV, or by 0.3 for an early metal's d and 0.7 for a metal's p."}, "notes": ["Our DFT code projects the states on free atoms' orbitals, made orthogonal by Löwdin's method, and our own script averages over energy, so counts and shares are approximate.", "The remaining notes are on the crystal's structure and ground state.", "Without a U, r²SCAN can turn an insulating oxide or halide with moments into a metal.", "r²SCAN can give a metal moments that are too large, or that the real one lacks, and can choose the wrong order."], "caution": "The crystal's structure or ground state is in some doubt; see the notes after the results.", "values": {"filled_shells": null, "shares_at_the_fermi_level_percent": null}, "structure": {"cell": {"a": 9.965, "c": 3.974}, "sites": [["K", "8h", 0.2411, 0.414, 0], ["Mg", "2a", 0, 0, 0], ["F", "2b", 0, 0, 0.5], ["F", "8h", 0.0993, 0.1758, 0]], "relaxed_in": "r²SCAN", "starting_structure": "a calculated one from the Alexandria database"}, "ground_state": {"method": "r²SCAN", "program": "our DFT code", "energy_above_hull_meV_per_atom": 51, "magnetic_order": "ferromagnetic", "kind_of_order_is_decided_in_this_method": false}, "notes_on_the_results": {"notes": ["A run for this analysis departs from the ground state's: a moment differs by 0.44 μB. So one of the two isn't converged, or they are in different states. For that reason its figures, which follow, don't count as the crystal's values. Filled states per atom, of the shells that this analysis covers, with their centre, and in brackets their mean energies around the 10% and the 90% mark: K 3p, 6.0 electrons at −15.91 eV (−16.05 to −15.81); F 2p, 5.8 electrons at −6.93 eV (−8.10 to −6.32). Energies are from the Fermi level, and states are counted down to −12 eV, or −17 for K 3p. A shell may have gaps between its marks, and a little weight in a distant band can pull either one far out.", "A run for this analysis departs from the ground state's: a moment differs by 0.44 μB. So one of the two isn't converged, or they are in different states. For that reason its figures, which follow, don't count as the crystal's values. States at the Fermi level, per eV and per atom of each element: F 2p 0.007. So the states there are 3% F 2p and 97% in other orbitals. All the states, of both spins, per eV and atom: 0.112 at the Fermi level. Below it they average 0.121 over 0.3 eV and 0.067 over 1.5 eV, and above it 0.087 and 0.071. Within 1.5 eV of the Fermi level, and averaged over about 0.1 eV, that density is highest (0.17) at −0.40 eV, and stays above half of that from −0.62 to +0.18 eV. Unaveraged, it is under 0.002, as in a gap or a very light band, from about −6.13 to −0.93 eV. The empty d shell of K isn't projected on, though those of Ca, Sr and Ba are. So the other atoms' figures take in part of that weight, and can read up to about a fifth higher than they would beside one of those three.", "The remaining notes are on the crystal's structure and ground state.", "The magnetic order is undecided, since no order with opposed spins was tried."]}, "run_times": {"this_property": ["Our DFT code, r²SCAN single point with density of states, 2 runs (10 atoms, 18×18×18 k-mesh for the density of states, spin-polarised): 94 s (10×10×10 k-mesh) and 4.2 min (15×15×15 k-mesh) on 16 vCPUs (Intel Xeon)."]}}